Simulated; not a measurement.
{"formula": "Ba2Ca5", "space_group": "R-3m", "property": "electric field gradients and quadrupole couplings", "method": {"name": "r²SCAN", "program": "dft", "known_error": "In our tests on 74 crystals, 83 quadrupole couplings of various elements lay typically 10% from the measured ones, and within 25% four times in five, though small ones can be far off."}, "notes": ["The gradients are for atoms at rest. Vzz is the tensor's principal value of largest size. A coupling is the size of eQVzz/h, for the isotope's tabulated quadrupole moment Q (Stone, IAEA, INDC(NDS)-0833, 2021). A site's number counts its element's sites in the structure's order."], "caution": "Some of these results are doubtful; see the notes after them.", "values": {"sites": {"Ba": {"Vzz_1e21_V_per_m2": 2.92, "asymmetry": 0.0, "Vzz_axis": "along c (towards a neighbouring Ca)", "isotope": "137Ba", "quadrupole_coupling_size_MHz": 16.6, "highest_NQR_line_MHz": 8.32}, "Ca1": {"Vzz_1e21_V_per_m2": 0.35, "asymmetry": 0.01, "isotope": "43Ca", "quadrupole_coupling_size_MHz": 0.345, "highest_NQR_line_MHz": 0.074}, "Ca2": {"Vzz_1e21_V_per_m2": -0.16, "asymmetry": 0.01, "isotope": "43Ca", "quadrupole_coupling_size_MHz": 0.154, "highest_NQR_line_MHz": 0.033}, "Ca3": {"Vzz_1e21_V_per_m2": 0.42, "asymmetry": 0.0, "isotope": "43Ca", "quadrupole_coupling_size_MHz": 0.418, "highest_NQR_line_MHz": 0.09}}}, "structure": {"cell": {"a": 6.51, "c": 27.588}, "sites": [["Ba", "6c", 0, 0, 0.4265], ["Ca", "3a", 0, 0, 0], ["Ca", "6c", 0, 0, 0.1442], ["Ca", "6c", 0, 0, 0.2848]], "relaxed_in": "r²SCAN", "starting_structure": "a calculated one from the Alexandria database"}, "ground_state": {"method": "r²SCAN", "program": "dft", "energy_above_hull_meV_per_atom": 28, "magnetic_order": "none"}, "notes_on_the_results": {"notes": ["At Ca1, Ca2 and Ca3, a coarser mesh of k-points may change the gradient by up to a quarter, or by 0.04 × 10²¹ V/m² where it is small.", "The remaining notes are on the crystal's structure and ground state.", "The crystal's relaxation moved far from the starting structure.", "The crystal's relaxation began in space group C2/m with 7 atoms in the primitive cell, and ended within 0.03 Å of the higher symmetry of space group R-3m."]}, "run_times": {"this_property": ["r²SCAN single point with electric field gradients, 2 runs (7 atoms): 17 s (540 k-points) and 26 s (1,372 k-points) on 16 vCPUs (AMD EPYC)."]}}